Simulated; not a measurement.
{"formula": "Sr2MgIr2Ga", "space_group": "Ibam", "property": "plasma frequency and Fermi velocity", "method": {"name": "r²SCAN", "program": "The DFT code and BoltzTraP2 26.3.1", "known_error": "In our tests on 28 metals, its plasma frequencies missed the measured ones by 13% in the median and were mostly too high, most of all in the magnets Fe and FeSn, at 1.7 and 2.6 times the measured."}, "notes": ["BoltzTraP2 interpolated the bands from 2293 irreducible k-points. The sums over the Fermi surface are at 300 K, without spin–orbit coupling. The plasma frequency is Drude's, unscreened. All electrons are taken to have one mean free path λ, which isn't calculated. Correlations that make electrons heavier are left out."], "values": {"plasma_frequency_eV": 2.75, "rms_fermi_velocity_1e5_m_per_s": 5.27, "resistivity_times_mean_free_path_1e-16_ohm_m2": 38.3, "lowest_plasma_frequency_eV": 1.52, "highest_plasma_frequency_eV": 3.38, "resistivity_times_mean_free_path_along_best_axis_1e-16_ohm_m2": 27.1, "resistivity_times_mean_free_path_along_worst_axis_1e-16_ohm_m2": 99.3}, "structure": {"cell": {"a": 6.099, "b": 14.653, "c": 6.186}, "sites": [["Sr", "8j", 0.2494, 0.328, 0], ["Mg", "4a", 0, 0, 0.25], ["Ir", "8j", 0.2299, 0.5976, 0], ["Ga", "4b", 0.5, 0, 0.25]], "relaxed_in": "r²SCAN", "starting_structure": "a calculated one from the Alexandria database"}, "ground_state": {"method": "r²SCAN", "program": "dft", "energy_above_hull_meV_per_atom": 51, "magnetic_order": "none"}, "notes_on_the_results": {"notes": ["The plasma frequency is 3.38 eV along c, 3.00 along a and 1.52 along b, with a root mean square of 2.75. On their own k-mesh, these sums have 0.24 states per eV and atom at the Fermi level.", "The resistivity times λ is 27.1 × 10⁻¹⁶ Ω m² along c, 31.9 along a and 99.3 along b, with a harmonic mean of 38.3."]}, "run_times": {"this_property": ["r²SCAN single point with band energies, 10 runs (12 atoms, 160 k-points): from 8 s (bands at 54 k-points) to 60 s (bands at 1,146 k-points) on 16 vCPUs (AMD EPYC), summing to 5.5 min.", "BoltzTraP2, band interpolation and Boltzmann transport, 5 runs (12 atoms, 5 bands): from 3 s (54 irreducible k-points) to 26 s (2,293 irreducible k-points) on 4 vCPUs (Intel Xeon), summing to 41 s.", "Together these used 91 vCPU-minutes."]}}